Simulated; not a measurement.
{"formula": "TiC", "space_group": "Fm-3m", "property": "relaxed structure and ground state", "method": {"name": "r²SCANh", "program": "dft", "in_general": "The crystal is relaxed with density functional theory in a plane-wave PAW code, using r²SCANh, a hybrid of r²SCAN with a tenth of exact exchange, with spin. DFT starts from a learned potential's guess (PET-MAD or PET-OMat) where that lies near the starting structure, and from the starting structure too where the guess goes far. A few collinear magnetic orders are tried wherever a moment survives, and the relaxation keeps the starting symmetry unless such an order lowers it. All this is at 0 K, for perfectly ordered crystals, without zero-point energy, spin–orbit coupling, a Hubbard U or long-range dispersion forces. Here r²SCAN relaxes each crystal first and searches its magnetic orders. r²SCANh then relaxes it again on a coarser k-mesh, and its energy is corrected to the usual mesh by the change that r²SCAN shows between the two. That leaves an error of about 2 meV per atom in an insulator, and up to 20 in a metal. Where both functionals give a crystal no moments and a gap of over 0.15 eV, and r²SCAN shows that the coarser mesh displaces its structure, that is corrected in the same way."}, "notes": ["r²SCANh began from r²SCAN's result, and ran on a coarser k-mesh. Its energy is corrected to the usual mesh by the change that r²SCAN shows between the two, which in a metal leaves it uncertain by 5 to 20 meV per atom."], "structure": {"cell": {"a": 4.318}, "sites": [["Ti", "4a", 0, 0, 0], ["C", "4b", 0.5, 0.5, 0.5]], "relaxed_in": "r²SCANh", "starting_structure": "a measured one from the Crystallography Open Database", "before_relaxation": {"space_group": "Fm-3m", "cell": {"a": 4.328}, "sites": [["Ti", "4a", 0, 0, 0], ["C", "4b", 0.5, 0.5, 0.5]]}}, "values": {"volume_Å3_per_atom": 10.06, "density_g_per_cm3": 4.94, "formation_energy_eV_per_atom": -1.007, "band_gap_eV": 0.0, "magnetic_order": "none"}, "measured": ["Measured at an unlisted temperature: a = 4.328 Å (Acta Chemica Scandinavica A 32, 89, 1978; COD 9012564). The relaxed volume is 0.7% smaller."], "notes_on_the_results": {"notes": ["Relaxed TiC: space group Fm-3m, 2 atoms in the primitive cell, 10.06 Å³ per atom, 4.94 g/cm³", "Neighbours: Ti has 6 C at 2.16 Å and 12 Ti at 3.05 Å [TiC₆ octahedron]. C has 6 Ti at 2.16 Å.", "Formation energy: −1.007 eV per atom, from ω-Ti (space group P6/mmm, ferrimagnetic in the lowest state that our search found in r²SCANh, unlike the real metal; r²SCANh puts this form 41 meV per atom lower than hcp Ti) and graphite (space group P6_3/mmc).", "Magnetism: no moments. No lower state with moments came from a search in r²SCAN, or from a start with high spins in r²SCANh.", "r²SCAN had relaxed the crystal to 10.13 Å³ per atom.", "Band gap (r²SCANh): none, so it is a metal."]}, "run_times": {"this_calculation": ["r²SCAN single point, 6 runs (2 atoms): from 4 s (432 k-points, spin-polarised) to 6 s (14×14×14 k-mesh, spin-polarised, light settings) on 4 vCPUs, summing to 28 s.", "r²SCAN relaxation, 2 runs (2 atoms): 6 s (16×16×16 k-mesh, 5 steps) and 10 s (22×22×22 k-mesh, 4 steps) on 4 vCPUs (Intel Xeon).", "r²SCANh single point, 3 runs (2 atoms, 13×13×13 k-mesh): from 17 s to 2.1 min (spin-polarised) on 16 vCPUs, summing to 3.8 min.", "r²SCANh relaxation (2 atoms, 13×13×13 k-mesh, 4 steps): 1.9 min on 16 vCPUs (AMD EPYC).", "Together these used 95 vCPU-minutes."]}}